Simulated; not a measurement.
{"property": "adsorption energy", "adsorbate": "N", "adsorbate_name": "nitrogen atom", "adsorbate_formula": "N", "surface": "bare rutile TiO₂(110)", "series": ["Adsorption of single atoms on bare rutile TiO₂(110), changing the element", "Adsorption of NHx on bare rutile TiO₂(110), changing the number of H", "Adsorption of N on the bare (110) faces of rutile oxides, changing the metal", "Adsorption of N on bare TiO₂ and SrTiO₃, changing the form and face", "Adsorption of N on rutile TiO₂(110), changing how the surface is ended"], "definition": "The energy of the slab with one adsorbate, less those of the relaxed clean slab and the free adsorbate, so that a negative one means binding. It has no zero-point, thermal or spin–orbit term.", "method": "Plane-wave PAW DFT, with a dipole correction and Gaussian smearing of 0.01 eV, extrapolated to none. r²SCAN+rVV10 relaxed the slabs at a cutoff of 570 eV with a shifted 2×2 mesh. rev-vdW-DF2, RPBE-D3, HSE06-D3 and ωB97M-V are self-consistent single points on those structures, at 510 eV (570 for ωB97M-V). D3 is the dftd3 library's, with zero damping for RPBE and Becke–Johnson damping for HSE06. The free adsorbate is in a box, at Γ. The DFT code's cutoffs are the middle of a smooth edge, and its single points have its search for lower electronic states. Its runs with the adsorbate are spin-polarised, with the total moment held.", "slab": "The slab was cut from the bulk crystal, with 3 trilayers, of which the lowest is held. Its back has split water, which stands in for the crystal below. Its cell has 78 O, 12 H and 36 Ti, and one adsorbate on one side, which is 0.87 per nm².", "search": "The learned potential PET-MAD with D3 proposed poses from 64 starts and 8 further moves, and a second search proposed other sites for a product. DFT took a few steps in 24 trials, starting with 1 or 3 unpaired electrons, and went on to relax 5. The search didn't look for reactions with the surface or for sites beneath it, which may lie lower. Starts were put in contact, so a barrier may lie between the gas and a structure here.", "known_errors": "Against 25 measured energies of small molecules on bare MgO, TiO₂ and ZnO, r²SCAN+rVV10 passed our check. It missed them by 0.12 eV on average (20% of their mean), always binding too strongly, and changes between like cases by 0.08 eV (23%). The other methods' errors in the energies were 9% in rev-vdW-DF2, 17% in RPBE-D3, 24% in HSE06-D3 and 19% in ωB97M-V. None of those adsorbates was a radical or a reactive fragment, so this case counts as unchecked. In 76 adsorptions of molecules on silicon and, less often, its oxide and nitride, mostly weak ones, the mean differences from our values corrected to CCSD(T) were 8% (0.05 eV) for r²SCAN+rVV10, 10% for rev-vdW-DF2, 12% for ωB97M-V, 15% for RPBE-D3 and 17% for HSE06-D3. In 70 random cases, two searches that were at least as thorough as this one differed by over 0.05 eV in five (by up to 1.2 eV, or about 50%), and in a sixth only one of them found a minimum with the molecule whole. So a lower structure is missed in a few per cent or more. In 25 cases, 1.3 to 2 times the area moved the energy by 0.02 eV on average (1%), and 0.19 at most. In 27 cases on nine crystalline faces, a slab half as thick again moved it by 0.01 eV on average (1%) and 0.08 at most, but on rutile TiO₂(110) the thickness moved it by up to 0.3 eV (12%).", "notes": ["Binding on this face swings with the number of layers. On the bare slab, split water is bound about 0.1 eV (8%) more strongly than the mean for six and seven layers, and NH₃ within 2% of it. The slab's highest filled level lies in its lower half, about 0.3 eV inside the upper half's gap."], "adsorption_energy_eV": {"r²SCAN+rVV10": -1.2, "rev-vdW-DF2": -1.52, "RPBE-D3": -1.17, "HSE06-D3": -1.18, "ωB97M-V": -0.93}, "the_same_from_half_of_N2_eV": {"r²SCAN+rVV10": 3.6, "rev-vdW-DF2": 3.64, "RPBE-D3": 3.89, "HSE06-D3": 3.73, "ωB97M-V": 4.08}, "lower_product_from_another_start": {"about": "So in r²SCAN+rVV10 the whole adsorbate is at best metastable. The barrier to this wasn't calculated and may be high, and other products may lie lower.", "mesh": "This state may have a partly filled band, so it and the clean slab also had single points with a shifted 4×4 mesh. Those move its energy in r²SCAN+rVV10 only by 0.01 eV (1% of the first value), and the first mesh's values are kept.", "binding": "It has become NO (with O from the slab, bonded to the surface's Ti). Within the slab 2 Ti–O bonds opened.", "energy_from_the_same_zero_eV": {"r²SCAN+rVV10": -1.34, "rev-vdW-DF2": -1.82, "RPBE-D3": -1.7, "HSE06-D3": -1.08, "ωB97M-V": null}, "why_null": {"ωB97M-V": "This state may have a partly filled band, which a hybrid with full exchange at long range doesn't suit."}}, "in_r²SCAN+rVV10": {"geometry": {"about": "A bond here is a distance within 0.4 Å of the sum of two covalent radii, or 0.3 Å with H.", "binding": "It is bonded to 1 O and 2 Ti of the surface.", "bonds_to_the_surface": {"adsorbate N to surface Ti (which had bonds to 5 O)": {"ang": [2.1, 2.11], "bond_index_ICOBI": [0.53, 0.53]}, "adsorbate N to surface O (which had bonds to 3 Ti)": {"ang": [1.38], "bond_index_ICOBI": [1.13]}}, "height_of_its_lowest_N_over_the_outermost_O_ang": -0.11, "largest_move_in_the_slab_but_for_H_ang": {"O": 0.25}, "shortest_distance_to_its_periodic_images_ang": 10.97}, "parts_of_the_energy_eV": {"straining_the_slab": 1.08, "joining_the_two_in_those_shapes": -2.28}, "rVV10's_term_within_the_whole_eV": -0.14, "bader_charges_e": {"net_on_the_adsorbate's_atoms": -0.32, "at_its_closest_bonds_before_and_after": {"surface Ti (which had bonds to 5 O)": [2.33, 2.28], "surface O (which had bonds to 3 Ti)": [-1.21, -0.82]}}, "shift_of_the_vacuum_level_on_adsorption_eV": 0.02, "moments_muB": {"free_adsorbate": 3.0, "clean_slab": 0.0, "slab_with_the_adsorbate": 1.0, "of_which_on_the_adsorbate_by_hirshfeld": 0.61, "largest_on_an_atom_of_the_slab": {"O": 0.12}}, "vibrations": {"about": "Harmonic and unscaled. The slab is fixed but for atoms bonded to the adsorbate (unless 6.5 or more times as heavy as their partner), so some modes are partly the slab's. The zero-point change is with all of it fixed. The adsorbed list has only modes with over 12% of their kinetic energy on the adsorbate. Modes against the surface are rough, and those under 100 cm⁻¹ aren't listed.", "adsorbed_per_cm": [967], "change_of_zero_point_energy_on_adsorption_eV": 0.09}, "other_relaxed_structures": [{"binding": "It is bonded to 1 O and 3 Ti of the surface. Within the slab 2 Ti–O bonds opened.", "closest_bonds": ["adsorbate N to surface Ti (which had bonds to 5 O), 2.09 Å", "adsorbate N to surface Ti (which had bonds to 5 O), 2.14 Å"], "energy_from_the_same_zero_eV": -1.16}, {"binding": "It is bonded to 1 O of the surface.", "closest_bonds": ["adsorbate N to surface O (which had bonds to 2 Ti), 1.27 Å"], "moment_muB": 3.0, "energy_from_the_same_zero_eV": -1.06}], "structure": {"about": "In Å, from the slab's nearest atom, with z along the outward normal.", "cell_ang": [[10.972, 0.0, 0.0], [3.312, 10.46, 0.0], [0.0, 0.0, 27.0]], "adsorbate": ["N 0.39 -0.53 1.22"], "nearest_atoms_of_the_slab": ["O 0.00 0.00 0.00", "Ti 2.07 -0.20 -0.01", "Ti -0.44 -2.03 -0.01", "O 1.53 -2.09 0.00", "Ti -1.25 1.71 0.24", "O 0.04 2.41 1.32", "O -2.31 0.69 1.32", "O 2.45 1.67 0.24", "O -2.33 -1.83 0.24", "O -0.45 -1.92 -1.87", "O 1.96 -0.15 -1.87", "O -0.92 -3.83 0.21", "O 3.93 -0.27 0.21", "O 0.01 2.48 -1.21", "O -2.37 0.74 -1.21"]}}, "orbital_levels_from_the_vacuum_eV": {"about": "A thin slab's edges differ from a thick crystal's, and may be those of either face. An empty level within 1.2 eV of the vacuum is left out.", "r²SCAN+rVV10": {"clean_slab_over_the_whole_zone": {"highest_filled": -7.53, "lowest_empty": -5.3}, "free_adsorbate": {"highest_filled": -8.85, "lowest_empty": -3.11}, "clean_slab_on_the_mesh": {"highest_filled": -7.59, "lowest_empty": -5.22}, "with_the_adsorbate_on_the_mesh": {"highest_filled": -7.5, "lowest_empty": -5.77, "shares_of_those_on_the_adsorbate": [0.37, 0.32]}}, "HSE06": {"clean_slab_over_the_whole_zone": {"highest_filled": -8.26, "lowest_empty": -4.88}, "free_adsorbate": {"highest_filled": -9.79, "lowest_empty": -2.74}, "clean_slab_on_the_mesh": {"highest_filled": -8.33, "lowest_empty": -4.82}, "with_the_adsorbate_on_the_mesh": {"highest_filled": -8.25, "lowest_empty": -5.4, "shares_of_those_on_the_adsorbate": [0.36, 0.32]}}}, "runs_below": "They are those on the slab with its adsorbate, and any that ran out of memory. The references' had like inputs, and are left out with their warnings. The first steps were stopped after six on purpose, which the DFT code can call a failure.", "run_times": ["search for poses with the learned potential PET-MAD-S 1.6.0 and D3 (127 atoms): 420 s on 16 vCPUs (Intel Xeon).", "r²SCAN+rVV10 first steps from several poses in the DFT code, 6 runs (127 atoms): 1,432 to 3,692 s each on 8 vCPUs (AMD EPYC, Intel Xeon).", "r²SCAN+rVV10 relaxation, 3 runs (127 atoms): 271 to 812 s each on 8 vCPUs (AMD EPYC).", "relaxations with a learned potential, and not DFT (127 atoms): 15 s on one shared H100.", "run in the DFT code that needed more memory: 1,023 s on 8 vCPUs (Intel Xeon).", "r²SCAN+rVV10 forces at displaced structures, for vibrations, in the DFT code (127 atoms): 2,313 s on 16 vCPUs (AMD EPYC).", "r²SCAN+rVV10 single point, 4 runs (127 atoms): 332 to 498 s each on 16 vCPUs (AMD EPYC, Intel Xeon).", "rev-vdW-DF2 and RPBE single points, 2 runs (127 atoms): 320 to 691 s each on 16 vCPUs (AMD EPYC).", "HSE06 single point, 2 runs (127 atoms): 49 to 187 s each on one H200.", "ωB97M-V single point, 2 runs (127 atoms): 125 to 1,100 s each on one H200.", "r²SCAN+rVV10 single point (127 atoms): 457 s on 32 vCPUs (AMD EPYC)."]}